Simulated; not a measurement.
{"material": "amorphous B₀.₉Al₀.₁O₁.₅ on 4H-SiC", "family": "amorphous insulators on GaN and silicon carbide", "design": {"channel": "4H-SiC", "host": "B", "guest": "Al", "share": 0.1, "nitrogen": 0}, "what": "one cell of amorphous B₀.₉Al₀.₁O₁.₅", "formula": "Al5B47O78", "method": "Quenched from the melt with the learned potential PET-MAD, which also gave the vibrations, and relaxed with its cell in r²SCAN (our DFT code). The gap with vibrations is from one snapshot, so its difference from the gap at rest is noisy. A gap is at Γ. It passes over one filled level for every 20 anions, and up to as many empty ones that are spread over fewer than ten atoms. The optical permittivity is from r²SCAN in VASP.", "check_against_measurements": {"summary": "Barriers for holes were compared with 18 photoemission values from three groups, mostly of simple oxides on GaN. A change of insulator within one group's values was 0.63 eV off, against 1.03 eV for predicting no change, but among the metal oxides alone it was hardly better than predicting no change. Barriers for electrons failed the same check (1.6 eV off, no better than no change), and oxynitrides, the interface's own dipole and the other properties are unchecked.", "properties": {"barrier for holes": {"bar": "missed, with an error in a change of 0.63 eV, where 0.5 was allowed and predicting no change gives 1.03", "least_change_taken_as_resolved": "0.65 eV"}}, "failed": {"barrier for electrons": "an error in a change of 1.63 eV, against a bar of 0.50 and 1.60 for predicting no change"}}, "known_limit": "Against 12 measured cases on GaN and SiC, ten of this method's conduction edges were within about 0.8 eV, as often high as low. MgO's was about 3 eV too low, and that of an oxide of Al and Ti 1.5 eV too high. So a change in the barrier for electrons between insulators was no better than predicting none.", "caveats": ["By our own rule, a cell is partly crystallised if its cations' strongest Bragg peak is over half a perfect crystal's. Glassy ones have 0.15 to 0.4 of it, and some lie between.", "The hybrid's gaps of these glasses can miss those of real films by about 2 eV either way. Silica's is 9.9 eV against a measured 8.9 (Afanas'ev and Stesmans, 2000), and MgO's barriers on GaN are 2.3 eV for holes and 0.1 for electrons, against a measured 1.2 and 2.8 (Supardan and colleagues, 2019)."], "quench_ps": 13.8, "partly_crystallised": false, "density_g_cm3": 1.647, "optical_permittivity_zz": 2.012, "gap_ev": {"r2scan": 6.184, "hse06": 7.277, "dielectric_dependent_pbe0": 10.543, "dielectric_dependent_pbe0_with_vibrations": 10.025}, "cations": {"Al": {"anions_around": 4.0, "median_bond_angstrom": 1.721}, "B": {"anions_around": 3.0, "median_bond_angstrom": 1.365}}, "largest_force_left_ev_angstrom": 0.054, "structure_from_learned_potential": {"lattice_angstrom": [[12.295, 0.0, 0.0], [0.0, 12.295, 0.0], [0.0, 0.0, 12.295]], "sites_fractional": [["B", 0.3165, 0.0235, 0.3428], ["O", 0.1171, 0.9633, 0.6486], ["O", 0.3458, 0.4298, 0.8036], ["B", 0.177, 0.9207, 0.7294], ["B", 0.5031, 0.9517, 0.3822], ["B", 0.436, 0.424, 0.0984], ["O", 0.8603, 0.9273, 0.425], ["O", 0.1614, 0.4042, 0.2856], ["B", 0.9715, 0.7692, 0.2444], ["O", 0.8337, 0.7966, 0.6478], ["O", 0.6409, 0.1308, 0.3839], ["B", 0.4419, 0.4896, 0.8103], ["O", 0.7923, 0.5656, 0.9584], ["O", 0.3974, 0.6915, 0.9633], ["B", 0.1289, 0.064, 0.3594], ["O", 0.5253, 0.8957, 0.2889], ["O", 0.0493, 0.6291, 0.4984], ["O", 0.8605, 0.0625, 0.0808], ["B", 0.2635, 0.4352, 0.7307], ["O", 0.5241, 0.447, 0.3489], ["O", 0.0523, 0.7677, 0.9591], ["O", 0.8855, 0.8378, 0.2572], ["B", 0.4374, 0.6253, 0.0436], ["O", 0.2338, 0.2047, 0.1264], ["O", 0.765, 0.3236, 0.6391], ["B", 0.8194, 0.8888, 0.3278], ["O", 0.5101, 0.0542, 0.7128], ["B", 0.0506, 0.8044, 0.8541], ["O", 0.9691, 0.4806, 0.5997], ["O", 0.4945, 0.6767, 0.1253], ["B", 0.5215, 0.9933, 0.8061], ["O", 0.5792, 0.9679, 0.4631], ["B", 0.8466, 0.965, 0.0289], ["B", 0.3084, 0.2529, 0.0585], ["B", 0.3606, 0.8684, 0.7843], ["B", 0.0785, 0.3884, 0.2096], ["O", 0.5273, 0.4153, 0.1596], ["B", 0.5505, 0.3844, 0.2637], ["B", 0.6522, 0.0487, 0.4584], ["O", 0.3256, 0.0926, 0.2554], ["B", 0.8328, 0.9912, 0.51], ["B", 0.9987, 0.2104, 0.7242], ["B", 0.7748, 0.5568, 0.2297], ["O", 0.0321, 0.2643, 0.8156], ["B", 0.2844, 0.4257, 0.5437], ["O", 0.7554, 0.9463, 0.9667], ["O", 0.9247, 0.888, 0.0349], ["O", 0.8893, 0.9382, 0.7648], ["Al", 0.8678, 0.3598, 0.149], ["O", 0.0144, 0.7083, 0.3281], ["O", 0.1108, 0.403, 0.9223], ["O", 0.3639, 0.3401, 0.0949], ["O", 0.6016, 0.0179, 0.8765], ["B", 0.393, 0.6829, 0.8532], ["O", 0.1369, 0.1359, 0.2744], ["B", 0.5534, 0.3278, 0.8337], ["B", 0.7261, 0.3253, 0.7467], ["B", 0.6835, 0.0302, 0.9485], ["B", 0.03, 0.5262, 0.5153], ["B", 0.4287, 0.3067, 0.58], ["Al", 0.582, 0.437, 0.4757], ["Al", 0.0519, 0.9537, 0.5251], ["O", 0.95, 0.4999, 0.7916], ["O", 0.3152, 0.2093, 0.9561], ["O", 0.2532, 0.4617, 0.4425], ["B", 0.7444, 0.6023, 0.4404], ["O", 0.0532, 0.8191, 0.4852], ["O", 0.0162, 0.7548, 0.1444], ["O", 0.4126, 0.5171, 0.0407], ["O", 0.7831, 0.6282, 0.1445], ["O", 0.7623, 0.6046, 0.3314], ["B", 0.7872, 0.1476, 0.0648], ["O", 0.022, 0.2435, 0.6223], ["O", 0.7812, 0.4489, 0.2144], ["O", 0.3202, 0.32, 0.5536], ["O", 0.7842, 0.368, 0.8269], ["B", 0.914, 0.0234, 0.7009], ["Al", 0.9741, 0.3397, 0.5379], ["B", 0.7632, 0.3098, 0.5294], ["O", 0.4393, 0.5985, 0.7988], ["O", 0.169, 0.3793, 0.7428], ["O", 0.6276, 0.2773, 0.7693], ["O", 0.2165, 0.9955, 0.3815], ["B", 0.6376, 0.2395, 0.3738], ["O", 0.7416, 0.0488, 0.5267], ["O", 0.8413, 0.6072, 0.6719], ["B", 0.1634, 0.4319, 0.3885], ["O", 0.8036, 0.2449, 0.1083], ["B", 0.0372, 0.7256, 0.435], ["O", 0.7142, 0.9116, 0.3036], ["O", 0.6382, 0.8055, 0.1614], ["B", 0.6261, 0.8681, 0.25], ["O", 0.6642, 0.3068, 0.4664], ["O", 0.9808, 0.3514, 0.2346], ["O", 0.6964, 0.1274, 0.0009], ["B", 0.745, 0.6223, 0.0377], ["O", 0.3408, 0.7599, 0.7929], ["B", 0.8963, 0.8303, 0.7334], ["O", 0.1319, 0.8691, 0.819], ["O", 0.9352, 0.1203, 0.7451], ["B", 0.451, 0.146, 0.6986], ["O", 0.5386, 0.4382, 0.8237], ["O", 0.9372, 0.406, 0.0154], ["B", 0.9187, 0.534, 0.6957], ["O", 0.8553, 0.3102, 0.4715], ["O", 0.4559, 0.907, 0.8271], ["O", 0.6795, 0.5343, 0.4969], ["O", 0.3769, 0.1796, 0.7771], ["O", 0.4945, 0.395, 0.5761], ["O", 0.288, 0.9335, 0.7313], ["O", 0.1102, 0.4179, 0.107], ["O", 0.4895, 0.2713, 0.9046], ["O", 0.6009, 0.2838, 0.2813], ["B", 0.2329, 0.145, 0.2175], ["B", 0.103, 0.3494, 0.8264], ["O", 0.9177, 0.0022, 0.5858], ["B", 0.9948, 0.8044, 0.0465], ["B", 0.3939, 0.221, 0.8789], ["O", 0.4022, 0.9882, 0.4008], ["Al", 0.8607, 0.4618, 0.8978], ["O", 0.4648, 0.2041, 0.6048], ["O", 0.2729, 0.4904, 0.632], ["O", 0.0452, 0.0561, 0.427], ["B", 0.8232, 0.6941, 0.6046], ["O", 0.7974, 0.6856, 0.4979], ["O", 0.6517, 0.6809, 0.0169], ["B", 0.5931, 0.7231, 0.1021], ["O", 0.0629, 0.4326, 0.4542], ["B", 0.0514, 0.4074, 0.0149], ["O", 0.9692, 0.7663, 0.7849]]}, "structure_after_r2scan": {"lattice_angstrom": [[13.552, 0.083, -0.32], [0.083, 12.245, -0.111], [-0.32, -0.111, 11.497]], "sites_fractional": [["B", 0.356, 0.0264, 0.3781], ["O", 0.121, 0.9657, 0.6507], ["O", 0.3468, 0.444, 0.832], ["B", 0.182, 0.9239, 0.7346], ["B", 0.5301, 0.9624, 0.3996], ["B", 0.4484, 0.4444, 0.0934], ["O", 0.884, 0.9582, 0.3851], ["O", 0.1337, 0.3646, 0.3234], ["B", 0.9348, 0.7589, 0.2286], ["O", 0.8428, 0.8056, 0.6366], ["O", 0.6783, 0.1383, 0.3712], ["B", 0.4348, 0.4995, 0.8209], ["O", 0.8066, 0.5483, 0.9995], ["O", 0.4271, 0.7204, 0.968], ["B", 0.1815, 0.0609, 0.3692], ["O", 0.5503, 0.907, 0.2978], ["O", 1.0, 0.64, 0.5126], ["O", 0.8418, 0.0098, 0.0512], ["B", 0.2702, 0.4487, 0.7508], ["O", 0.5331, 0.4446, 0.3403], ["O", 0.0432, 0.7974, 0.9584], ["O", 0.8556, 0.8284, 0.2344], ["B", 0.4624, 0.648, 0.05], ["O", 0.2914, 0.2179, 0.1506], ["O", 0.7595, 0.3262, 0.6567], ["B", 0.8207, 0.9041, 0.3075], ["O", 0.4739, 0.0755, 0.6868], ["B", 0.0594, 0.8183, 0.8454], ["O", 0.9273, 0.4845, 0.5966], ["O", 0.5278, 0.6868, 0.1346], ["B", 0.5047, 0.013, 0.7798], ["O", 0.6039, 0.9993, 0.4756], ["B", 0.8137, 0.9218, 0.9821], ["B", 0.3354, 0.2728, 0.0675], ["B", 0.3588, 0.8865, 0.7835], ["B", 0.0677, 0.3262, 0.2345], ["O", 0.5402, 0.4153, 0.1376], ["B", 0.5623, 0.3846, 0.2498], ["B", 0.6855, 0.0544, 0.4494], ["O", 0.3675, 0.0998, 0.2903], ["B", 0.8611, 0.008, 0.4865], ["B", 0.0187, 0.2239, 0.7143], ["B", 0.7798, 0.5063, 0.26], ["O", 0.0673, 0.2663, 0.8104], ["B", 0.2589, 0.4461, 0.5417], ["O", 0.7286, 0.9258, 0.9116], ["O", 0.8715, 0.8301, 0.9789], ["O", 0.9065, 0.9547, 0.7503], ["Al", 0.879, 0.3096, 0.156], ["O", 0.9719, 0.7026, 0.3232], ["O", 0.0945, 0.413, 0.9389], ["O", 0.3733, 0.3727, 0.0929], ["O", 0.5946, 0.0325, 0.8314], ["B", 0.4032, 0.701, 0.8526], ["O", 0.1932, 0.134, 0.2813], ["B", 0.5442, 0.3359, 0.8288], ["B", 0.7149, 0.3271, 0.765], ["B", 0.6738, 0.0216, 0.9065], ["B", 0.9808, 0.5358, 0.513], ["B", 0.4001, 0.3227, 0.5432], ["Al", 0.5714, 0.4328, 0.4845], ["Al", 0.0643, 0.9535, 0.5147], ["O", 0.9209, 0.4782, 0.8015], ["O", 0.3304, 0.2278, 0.957], ["O", 0.1736, 0.4848, 0.485], ["B", 0.7299, 0.5742, 0.4703], ["O", 0.043, 0.8201, 0.474], ["O", 0.9755, 0.7397, 0.1252], ["O", 0.4271, 0.5443, 0.0455], ["O", 0.7539, 0.5943, 0.1922], ["O", 0.7714, 0.5196, 0.3794], ["B", 0.7889, 0.1084, 0.0445], ["O", 0.0192, 0.2683, 0.6074], ["O", 0.8091, 0.4102, 0.2166], ["O", 0.3084, 0.3592, 0.4986], ["O", 0.7668, 0.3551, 0.8617], ["B", 0.9387, 0.0377, 0.6882], ["Al", 0.9411, 0.3451, 0.5239], ["B", 0.7493, 0.3081, 0.5405], ["O", 0.4324, 0.6075, 0.7988], ["O", 0.1806, 0.4033, 0.7644], ["O", 0.6189, 0.2949, 0.7658], ["O", 0.2643, 0.0055, 0.4158], ["B", 0.6507, 0.2434, 0.3669], ["O", 0.7724, 0.0435, 0.5183], ["O", 0.8394, 0.6238, 0.6993], ["B", 0.1118, 0.4304, 0.4104], ["O", 0.8205, 0.1965, 0.1035], ["B", 0.0063, 0.727, 0.434], ["O", 0.7226, 0.9303, 0.3122], ["O", 0.655, 0.8193, 0.1619], ["B", 0.6402, 0.8833, 0.2558], ["O", 0.6558, 0.3065, 0.4755], ["O", 0.9794, 0.288, 0.256], ["O", 0.7029, 0.1103, 0.9739], ["B", 0.7474, 0.6014, 0.0705], ["O", 0.3503, 0.7761, 0.789], ["B", 0.9118, 0.8449, 0.717], ["O", 0.1471, 0.8627, 0.8231], ["O", 0.9636, 0.1331, 0.7375], ["B", 0.4161, 0.1648, 0.67], ["O", 0.5235, 0.4459, 0.8242], ["O", 0.94, 0.3718, 0.027], ["B", 0.8936, 0.5316, 0.7075], ["O", 0.829, 0.2966, 0.4763], ["O", 0.4486, 0.9306, 0.8174], ["O", 0.6549, 0.533, 0.5271], ["O", 0.3616, 0.2106, 0.7574], ["O", 0.4753, 0.392, 0.563], ["O", 0.2813, 0.9478, 0.7406], ["O", 0.0988, 0.3461, 0.125], ["O", 0.4883, 0.2695, 0.8919], ["O", 0.6159, 0.2876, 0.267], ["B", 0.285, 0.1514, 0.2404], ["B", 0.1157, 0.3617, 0.8373], ["O", 0.944, 0.018, 0.5641], ["B", 0.9607, 0.7911, 0.0204], ["B", 0.3926, 0.2385, 0.8692], ["O", 0.435, 0.9738, 0.4284], ["Al", 0.8547, 0.4426, 0.9217], ["O", 0.4104, 0.2124, 0.5632], ["O", 0.2861, 0.4944, 0.6457], ["O", 0.093, 0.0422, 0.409], ["B", 0.8177, 0.6988, 0.6138], ["O", 0.7741, 0.6716, 0.5092], ["O", 0.6741, 0.6723, 0.0305], ["B", 0.6179, 0.7262, 0.1097], ["O", 0.0087, 0.448, 0.4377], ["B", 0.0434, 0.3747, 0.0288], ["O", 0.9897, 0.7856, 0.7592]]}, "run_times": ["r²SCAN and HSE06 on the channel's crystal in our DFT code (8 atoms): 8 s on 16 vCPUs (Intel Xeon).", "melt, quench and vibrations of the glass with PET-MAD, 6 runs (130 atoms): 1,109 to 1,446 s each on 4 vCPUs (Intel Xeon).", "r²SCAN relaxation of the glass in our DFT code, 6 runs (130 atoms): 233 to 2,054 s each on 16 vCPUs (AMD EPYC, Intel Xeon).", "levels of the glass in our DFT code, once with HSE06 and twice with dielectric-dependent PBE0, 6 runs (130 atoms): 219 to 491 s each on 16 vCPUs (AMD EPYC, Intel Xeon).", "melt and quench of the insulator on the channel with PET-MAD, 10 runs (305 atoms): 777 to 4,238 s each on 16 vCPUs (AMD EPYC, Intel Xeon).", "r²SCAN relaxation of the stack in our DFT code, 10 runs (401 atoms): 244 to 392 s each on 16 vCPUs (AMD EPYC, Intel Xeon)."]}